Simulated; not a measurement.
{"material": "NbAu2", "space_group": "P6/mmm (191)", "method": "Plane-wave PAW DFT in our DFT code, on a perfect, fully ordered crystal, which may really be disordered, or stable only at another pressure or temperature. The main method, r²SCAN, relaxed it at 0 K within its space group, and searched its primitive cell for a lower electronic or magnetic state. Its Fermi surface is in r²SCAN, PBEsol, LAK (the meta-GGA of Lebeda, Aschebrock and Kümmel), HSE06 and r²SCAN with spin–orbit coupling, all from that structure and any moments, with no further search. Spin–orbit coupling is left out unless it's named. The interpolated bands were cut into sheets at a row of energies, for a thermal mean at 295 K, and Chambers's formula was summed over the electrons' semiclassical orbits on them, without magnetic breakdown. Except in any section on phonons, the scattering isn't calculated. Every state is assumed to have either the same mean free path λ or the same relaxation time, whose size then cancels from the weak-field Hall coefficient.", "definitions": "The Hall tensor R is that of E = (R B) × J, and is negative for electrons. Its mean is a third of its trace. The Hall density is 1/|eR|, from that mean, and counts the carriers only for a single round pocket. ρλ is the resistivity times an equal path, and its mean is that of the mean conductivity. The Hall mobility is the size of the mean R over the mean resistivity, so in an anisotropic metal it mixes directions. It's left out where the anisotropy is extreme, or puts it above the mobility for every choice of axes. The ballistic conductance is per area of the named plane. x lies along a, y in the plane of a and b, and z at right angles to both.", "tests": "Our tests, as shares of a Hall tensor's largest component (or of 0.5e-10 m³/C, if that is more), for assumed scattering: in the main method, finer meshes and sheets moved about 4,000 metals' tensors at 0 K by a median 0.3%, about one in 100 by over 10%, and the worst by 56%. Our own sum over the triangles stands in for the orbits where the usual sheets failed, where ρλ differs over tenfold between directions, or where the tensors at 0 and 295 K lie very far apart. In PBEsol, VASP with BoltzTraP2 repeated 131 cells of up to 8 atoms within a median 2.5% for equal paths and 5% for equal times, though a tenth were over about 20% off, and the worst 73%. The finer settings moved the mean transverse magnetoresistance at 100 T nm by a median 0.3% of itself and up to 20%, where it's over 0.001%. HSE06's k-mesh is twice as coarse as the others', and neither it nor the phonons' meshes were tested.", "lab_check": "Our Hall coefficients missed their lab check, which was fixed beforehand for equal paths. In 15 nonmagnetic compounds at room temperature, two of them silicides and none an aluminide, the main method's differed from the measured ones by a median 59%, with one sign wrong, and 5 of 14 elements' signs were wrong too. For equal times the compounds' differed by 57%, with no sign wrong. With the phonons' own scattering they differed by 39%, with no sign wrong, in the 14 that gave a value. Most of the measurements are of films or were read off figures, and three doubtful ones were left out. Other studies of three of our worst misses, which we looked for only afterwards, differ from those used by up to tenfold and lie nearer to ours, so these figures may overstate our errors up to twofold.", "series": ["Crystals in P6/mmm with 2 Au and 1 X in the primitive cell: Hall coefficients"], "doubts": ["Some of these results are doubtful; see the notes after them."], "with_the_phonons'_scattering": {"method": "The linearised Boltzmann equation was solved at 295 K, at each functional's own 0 K lattice and without spin–orbit coupling, with harmonic phonons and their couplings from density-functional perturbation theory. It leaves out thermal expansion, anharmonicity, defects and all other scattering. The mean free path is ρλ over the resistivity, averaged over three axes.", "doubts": ["Some of these results are doubtful; see the notes after them."], "by_method": {"PBEsol": {"Hall_coefficient_1e-10_m3_C": {"field along a": 0.976, "field along c": 15.8, "mean": 5.91}, "resistivity_uohm_cm": {"along a": 24.4, "along c": 9.31, "mean": 15.9}, "mean_free_path_nm": 11.0, "Hall_mobility_cm2_V_s": 37.0, "cell_lengths_A": [4.621, 4.621, 2.729]}, "RPBE": {"Hall_coefficient_1e-10_m3_C": {"field along a": 2.31, "field along c": 16.5, "mean": 7.04}, "resistivity_uohm_cm": {"along a": 31.9, "along c": 16.0, "mean": 23.9}, "mean_free_path_nm": 8.52, "Hall_mobility_cm2_V_s": 29.0, "cell_lengths_A": [4.721, 4.721, 2.782]}}, "no_result": {"r²SCAN": "Its harmonic phonons have imaginary modes, of up to 3.7i meV, beside which the scattering has no converged value."}, "the_resistivity's_lab_check": "This method missed its lab check. At room temperature the main method differed from the measured phonon-limited resistivities of 10 compounds by a factor of 1.6 on average (7 too low). Studies of one compound can differ by 70%. It differed from 16 less certain values, most of which include defects' resistance, by a factor of 1.9 on average (15 too low).", "notes_on_the_results": {"doubts": ["In PBEsol the program warned that its phonons hadn't converged with their meshes."]}}, "Hall_coefficient_at_295_K_for_assumed_scattering_1e-10_m3_C": {"r²SCAN": {"equal_mean_free_paths": {"field along a": -0.552, "field along c": 14.0, "mean": 4.32}, "equal_relaxation_times": {"field along a": 0.564, "field along c": 18.1, "mean": 6.41}}, "PBEsol": {"equal_mean_free_paths": {"field along a": -0.847, "field along c": 12.2, "mean": 3.52}, "equal_relaxation_times": {"field along a": 0.374, "field along c": 16.3, "mean": 5.69}}, "LAK": {"equal_mean_free_paths": {"field along a": -0.29, "field along c": 14.1, "mean": 4.51}, "equal_relaxation_times": {"field along a": 0.698, "field along c": 18.4, "mean": 6.6}}, "HSE06": {"equal_mean_free_paths": {"field along a": 0.029, "field along c": 21.1, "mean": 7.05}, "equal_relaxation_times": {"field along a": 1.15, "field along c": 25.4, "mean": 9.23}}, "r²SCAN with spin–orbit coupling": {"equal_mean_free_paths": {"field along a": -0.594, "field along c": 10.5, "mean": 3.1}, "equal_relaxation_times": {"field along a": 0.23, "field along c": 14.6, "mean": 5.02}}}, "its_mean_for_equal_paths": {"sign": "All 5 methods with a value have it positive, though they share that assumption.", "range_across_methods_1e-10_m3_C": 3.95, "as_percent_of_their_mean_size": 88.0}, "from_that_mean": {"r²SCAN": {"sign": "as of holes", "Hall_density_1e22_per_cm3": 1.45, "Hall_density_per_atom": 0.249, "Hall_mobility_for_each_nm_of_path_cm2_V_s": 2.48}, "PBEsol": {"sign": "as of holes", "Hall_density_1e22_per_cm3": 1.78, "Hall_density_per_atom": 0.306, "Hall_mobility_for_each_nm_of_path_cm2_V_s": 2.07}, "LAK": {"sign": "as of holes", "Hall_density_1e22_per_cm3": 1.38, "Hall_density_per_atom": 0.238, "Hall_mobility_for_each_nm_of_path_cm2_V_s": 2.59}, "HSE06": {"sign": "as of holes", "Hall_density_1e22_per_cm3": 0.885, "Hall_density_per_atom": 0.152, "Hall_mobility_for_each_nm_of_path_cm2_V_s": 3.8}, "r²SCAN with spin–orbit coupling": {"sign": "as of holes", "Hall_density_1e22_per_cm3": 2.02, "Hall_density_per_atom": 0.347, "Hall_mobility_for_each_nm_of_path_cm2_V_s": 1.76}}, "by_band_in_r²SCAN_for_equal_paths": {"about": "The bands near the Fermi level, upwards in energy, but for those with next to no part. Two that a screw axis sticks together on a face of the zone count as one.", "bands": [{"percent_of_the_conductivity": 9.8, "part_of_the_mean_Hall_coefficient_1e-10_m3_C": 3.17}, {"percent_of_the_conductivity": 14.7, "part_of_the_mean_Hall_coefficient_1e-10_m3_C": 4.76}, {"percent_of_the_conductivity": 75.5, "part_of_the_mean_Hall_coefficient_1e-10_m3_C": -3.62}]}, "magnetoresistance": {"about": "The rise of the resistivity in a field, in % and to no finer than 0.001, for equal paths. It depends only on the field times the path. A mean is over fields and currents along x, y and z. These values have no lab check.", "transverse_mean": {"r²SCAN": {"100 T nm": 0.78, "1000 T nm": 33.0}, "PBEsol": {"100 T nm": 0.78, "1000 T nm": 32.0}, "LAK": {"100 T nm": 0.76, "1000 T nm": 32.0}, "HSE06": {"100 T nm": 0.85, "1000 T nm": 39.0}, "r²SCAN with spin–orbit coupling": {"100 T nm": 0.62, "1000 T nm": 28.0}}, "longitudinal_mean": {"r²SCAN": {"100 T nm": 0.14, "1000 T nm": 2.5}, "PBEsol": {"100 T nm": 0.14, "1000 T nm": 2.6}, "LAK": {"100 T nm": 0.14, "1000 T nm": 2.5}, "HSE06": {"100 T nm": 0.13, "1000 T nm": 2.3}, "r²SCAN with spin–orbit coupling": {"100 T nm": 0.086, "1000 T nm": 1.9}}, "in_r²SCAN_at_100_T_nm": {"field along x": {"current along x": 0.21, "current along y": 0.92, "current along z": 0.15}, "field along y": {"current along x": 0.91, "current along y": 0.21, "current along z": 0.15}, "field along z": {"current along x": 1.3, "current along y": 1.3, "current along z": 0.012}}}, "Fermi_surface": {"r²SCAN": {"rho_lambda_1e-16_ohm_m2": {"along a": 30.4, "along c": 9.37, "mean": 17.4}, "mean_speed_1e5_m_s": 7.71, "ballistic_conductance_1e15_S_m2": {"(0001)": 0.611, "(10-10)": 0.259, "(11-20)": 0.265, "(10-11)": 0.554}}, "PBEsol": {"rho_lambda_1e-16_ohm_m2": {"along a": 29.6, "along c": 9.17, "mean": 17.0}, "mean_speed_1e5_m_s": 7.28, "ballistic_conductance_1e15_S_m2": {"(0001)": 0.626, "(10-10)": 0.266, "(11-20)": 0.271, "(10-11)": 0.567}}, "LAK": {"rho_lambda_1e-16_ohm_m2": {"along a": 29.8, "along c": 9.54, "mean": 17.5}, "mean_speed_1e5_m_s": 7.85, "ballistic_conductance_1e15_S_m2": {"(0001)": 0.6, "(10-10)": 0.262, "(11-20)": 0.268, "(10-11)": 0.548}}, "HSE06": {"rho_lambda_1e-16_ohm_m2": {"along a": 36.0, "along c": 9.43, "mean": 18.6}, "mean_speed_1e5_m_s": 8.98, "ballistic_conductance_1e15_S_m2": {"(0001)": 0.6, "(10-10)": 0.225, "(11-20)": 0.23, "(10-11)": 0.533}}, "r²SCAN with spin–orbit coupling": {"rho_lambda_1e-16_ohm_m2": {"along a": 32.2, "along c": 9.22, "mean": 17.6}, "mean_speed_1e5_m_s": 7.77, "ballistic_conductance_1e15_S_m2": {"(0001)": 0.613, "(10-10)": 0.247, "(11-20)": 0.255, "(10-11)": 0.555}}}, "at_0_K": {"Hall_coefficient_1e-10_m3_C": {"r²SCAN": {"equal_mean_free_paths": {"field along a": -0.565, "field along c": 14.2, "mean": 4.36}, "equal_relaxation_times": {"field along a": 0.557, "field along c": 18.2, "mean": 6.45}}}, "largest_change_of_a_component_with_finer_meshes_and_sheets_in_r²SCAN": {"equal_mean_free_paths": {"1e-10_m3_C": 0.17, "percent_of_the_largest_component": 1.2}, "equal_relaxation_times": {"1e-10_m3_C": 0.16, "percent_of_the_largest_component": 0.9}}}, "copper_calculated_likewise": {"Hall_coefficient_at_295_K_1e-10_m3_C": {"with_the_phonons'_scattering": {"r²SCAN": -0.399, "PBEsol": -0.389, "RPBE": -0.477}, "equal_mean_free_paths": {"r²SCAN": -0.357, "PBEsol": -0.358, "LAK": -0.35, "HSE06": -0.375}, "equal_relaxation_times": {"r²SCAN": -0.452, "PBEsol": -0.453, "LAK": -0.444, "HSE06": -0.472}}, "transverse_magnetoresistance_at_100_T_nm_percent": {"r²SCAN": 0.027, "PBEsol": 0.027, "LAK": 0.027, "HSE06": 0.028}}, "structure_in_r²SCAN": {"conventional_cell": {"lengths_A": [4.6617, 4.6617, 2.7433], "angles_deg": [90.0, 90.0, 120.0]}, "primitive_vectors_A": [[4.6617, 0.0, 0.0], [-2.3309, 4.0372, 0.0], [0.0, 0.0, 2.7433]], "fractional_sites": [["Nb", 0.0, 0.0, 0.0], ["Au", 0.3333, 0.6667, 0.5], ["Au", 0.6667, 0.3333, 0.5]]}, "notes_on_the_results": {"doubts": ["Its lattice has imaginary harmonic phonons at 295 K in r²SCAN, of up to 3.7i meV. Whether the real crystal keeps this structure wasn't calculated.", "For a field along at least one axis, the Hall coefficient's sign depends on the scattering.", "In r²SCAN its ρλ differs 3.2-fold between directions, so a polycrystal's Hall coefficient can lie far from this mean."]}, "run_times": ["r²SCAN relaxation of the crystal, with a search for lower electronic states, in our DFT code (3 atoms): 43 s on 32 vCPUs (AMD EPYC).", "r²SCAN Fermi sheets at 295 K, with their orbits in a magnetic field, in our DFT code (3 atoms): 59 s on 16 vCPUs (Intel Xeon).", "r²SCAN Fermi sheets at 0 K, with their orbits in a magnetic field, in our DFT code, 2 runs (3 atoms): 19 to 40 s each on 16 vCPUs (Intel Xeon).", "PBEsol Fermi sheets at 295 K, with their orbits in a magnetic field, in our DFT code (3 atoms): 48 s on 16 vCPUs (Intel Xeon).", "LAK Fermi sheets at 295 K, with their orbits in a magnetic field, in our DFT code (3 atoms): 77 s on 16 vCPUs (Intel Xeon).", "HSE06 Fermi sheets at 295 K, with their orbits in a magnetic field, in our DFT code (3 atoms): 81 s on 16 vCPUs (Intel Xeon).", "r²SCAN with spin–orbit coupling Fermi sheets at 295 K, with their orbits in a magnetic field, in our DFT code (3 atoms): 35 s on 16 vCPUs (AMD EPYC).", "r²SCAN phonons and their Hall coefficient, in our DFT code (3 atoms): 478 s on 32 vCPUs (AMD EPYC).", "PBEsol relaxation of the crystal, with a search for lower electronic states, in our DFT code (3 atoms): 76 s on 32 vCPUs (AMD EPYC).", "PBEsol phonons and their Hall coefficient, in our DFT code (3 atoms): 529 s on 32 vCPUs (AMD EPYC 9755).", "RPBE relaxation of the crystal, with a search for lower electronic states, in our DFT code (3 atoms): 71 s on 32 vCPUs (Intel Xeon).", "RPBE phonons and their Hall coefficient, in our DFT code (3 atoms): 1,228 s on 32 vCPUs (Intel Xeon)."]}